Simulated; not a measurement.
{"formula": "Ba5Zn2(BO3)4F2", "space_group": "C2/c", "property": "electric field gradients and quadrupole couplings", "method": {"name": "r²SCAN", "program": "dft", "known_error": "In our tests on 74 crystals, 83 quadrupole couplings of various elements lay typically 10% from the measured ones, and within 25% four times in five, though small ones can be far off."}, "notes": ["The gradients are for atoms at rest. Vzz is the tensor's principal value of largest size. A coupling is the size of eQVzz/h, for the isotope's tabulated quadrupole moment Q (Stone, IAEA, INDC(NDS)-0833, 2021). A site's number counts its element's sites in the structure's order.", "The remaining notes are on the crystal's structure and ground state.", "The gap in r²SCAN is typically 20 to 30% too narrow, by our tests."], "caution": "Some of these results are doubtful; see the notes after them.", "values": {"sites": {"Ba1": {"Vzz_1e21_V_per_m2": -3.53, "asymmetry": 0.89, "isotope": "137Ba", "quadrupole_coupling_size_MHz": 20.2, "highest_NQR_line_MHz": 11.3}, "Ba2": {"Vzz_1e21_V_per_m2": -8.24, "asymmetry": 0.96, "isotope": "137Ba", "quadrupole_coupling_size_MHz": 47.0, "highest_NQR_line_MHz": 26.9}, "Ba3": {"Vzz_1e21_V_per_m2": 6.36, "asymmetry": 0.65, "isotope": "137Ba", "quadrupole_coupling_size_MHz": 36.3, "highest_NQR_line_MHz": 19.4}, "Zn": {"Vzz_1e21_V_per_m2": -3.16, "asymmetry": 0.51, "isotope": "67Zn", "quadrupole_coupling_size_MHz": 9.33, "highest_NQR_line_MHz": 2.68}, "B1": {"Vzz_1e21_V_per_m2": 2.56, "asymmetry": 0.17, "Vzz_axis": "at 89° to its shortest bond (to O)", "isotope": "11B", "quadrupole_coupling_size_MHz": 2.51, "highest_NQR_line_MHz": 1.26}, "B2": {"Vzz_1e21_V_per_m2": 2.77, "asymmetry": 0.02, "Vzz_axis": "at 89° to its shortest bond (to O)", "isotope": "11B", "quadrupole_coupling_size_MHz": 2.72, "highest_NQR_line_MHz": 1.36}, "O1": {"Vzz_1e21_V_per_m2": -5.85, "asymmetry": 0.46, "isotope": "17O", "quadrupole_coupling_size_MHz": 3.62, "highest_NQR_line_MHz": 1.05}, "O2": {"Vzz_1e21_V_per_m2": -6.27, "asymmetry": 0.49, "isotope": "17O", "quadrupole_coupling_size_MHz": 3.88, "highest_NQR_line_MHz": 1.12}, "O3": {"Vzz_1e21_V_per_m2": 6.94, "asymmetry": 0.95, "isotope": "17O", "quadrupole_coupling_size_MHz": 4.3, "highest_NQR_line_MHz": 1.14}, "O4": {"Vzz_1e21_V_per_m2": -5.73, "asymmetry": 0.6, "isotope": "17O", "quadrupole_coupling_size_MHz": 3.55, "highest_NQR_line_MHz": 1.0}, "O5": {"Vzz_1e21_V_per_m2": -8.33, "asymmetry": 0.53, "isotope": "17O", "quadrupole_coupling_size_MHz": 5.16, "highest_NQR_line_MHz": 1.47}, "O6": {"Vzz_1e21_V_per_m2": -6.33, "asymmetry": 0.83, "isotope": "17O", "quadrupole_coupling_size_MHz": 3.92, "highest_NQR_line_MHz": 1.07}, "F": {"Vzz_1e21_V_per_m2": 1.18, "asymmetry": 0.23}}}, "structure": {"cell": {"a": 25.793, "b": 7.285, "c": 8.008, "beta": 105.55}, "sites": [["Ba", "4e", 0, 0.0692, 0.25], ["Ba", "8f", 0.0747, 0.3893, 0.6651], ["Ba", "8f", 0.1675, 0.0935, 0.4035], ["Zn", "8f", 0.1911, 0.3456, 0.0167], ["B", "8f", 0.0767, 0.1929, 0.03], ["B", "8f", 0.225, 0.3477, 0.7239], ["O", "8f", 0.0244, 0.2525, 0.9605], ["O", "8f", 0.0874, 0.0168, 0.0912], ["O", "8f", 0.1171, 0.3184, 0.0282], ["O", "8f", 0.182, 0.2739, 0.7721], ["O", "8f", 0.2179, 0.4093, 0.556], ["O", "8f", 0.2242, 0.1438, 0.1644], ["F", "8f", 0.0776, 0.3123, 0.3512]], "relaxed_in": "r²SCAN", "starting_structure": "a calculated one from the Materials Project"}, "ground_state": {"method": "r²SCAN", "program": "dft", "energy_above_hull_meV_per_atom": 0, "magnetic_order": "none"}, "notes_on_the_results": {"notes": ["By Löwdin's projections, B1's p orbital along the axis of Vzz holds 0.58 electrons, and the two across it 0.65 each on average; B2's p orbital along the axis of Vzz holds 0.56 electrons, and the two across it 0.65 each on average. These counts move charge from anions to cations, so they compare only between sites with like neighbours, and to about 0.03 electron. In our tests an imbalance of under 0.2 electron followed the gradient poorly.", "Where the asymmetry is near 1, Vzz's sign and axis say little."]}, "run_times": {"this_property": ["r²SCAN single point with electric field gradients (50 atoms, 60 k-points): 24 s on 16 vCPUs (AMD EPYC).", "r²SCAN single point (50 atoms, 60 k-points): 38 s on 16 vCPUs (AMD EPYC).", "Together these used 17 vCPU-minutes."]}}